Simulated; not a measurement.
{"formula": "Mg2TiO4", "space_group": "Fd-3m", "property": "band gap", "method": {"name": "HSE06, without phonons or spin–orbit coupling, but for the values that name the coupling", "program": "dft"}, "values": {"band_gap_eV": 6.3, "gap_type": "direct", "valence_top_at": "Γ", "conduction_bottom_at": "Γ", "least_direct_gap_eV": 6.3, "band_gap_with_spin_orbit_eV": 6.3}, "structure": {"origin_choice": 2, "cell": {"a": 8.378}, "sites": [["Mg", "16c", 0, 0, 0], ["Ti", "8b", 0.375, 0.375, 0.375], ["O", "32e", 0.2482, 0.2482, 0.2482]], "relaxed_in": "r²SCAN", "starting_structure": "a calculated one from the Open Quantum Materials Database"}, "ground_state": {"method": "r²SCAN", "program": "dft", "energy_above_hull_meV_per_atom": 0, "band_gap_eV": 5.0, "magnetic_order": "none"}, "notes_on_the_results": {"notes": ["Spin–orbit coupling doesn't change the gap in r²SCAN on this structure, and so is taken not to change HSE06's."], "on_the_method": {"known_error": "In our tests on 35 oxides of early transition metals to which it gave over 4 eV, HSE06's gap was always wider than the measured one, mostly an edge of absorption, by 1.0 eV on average."}}, "run_times": {"this_property": ["HSE06 single point with band energies (14 atoms, 4×4×4 k-mesh, bands at 1 k-point): 15 s on 16 vCPUs (AMD EPYC).", "r²SCAN+SOC single point with band energies (14 atoms, 4×4×4 k-mesh, with a search for the band edges over many further k-points): 6 s on 16 vCPUs (AMD EPYC).", "Together these used 5.6 vCPU-minutes.", "Of these, the runs added for a study of the band edges with spin–orbit coupling (methods run: r²SCAN+SOC) used 96 vCPU-seconds.", "A calculation may also rest on runs that weren't added for it."]}}